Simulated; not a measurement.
{"formula": "CaReBr6", "space_group": "R-3", "property": "effective masses", "method": {"name": "r²SCAN+rVV10 without spin–orbit coupling or phonons, as the bare bands' conductivity masses, averaged over each edge's carriers at 300 K", "program": "The DFT code and BoltzTraP2 26.3.1"}, "notes": ["A carrier's mass is the harmonic mean over directions.", "The distance to the next band is the least at one k-point, among the states within 0.1 eV of the edge.", "The masses are averaged over magnetic domains.", "Spin–orbit coupling on its heavy atoms can change the masses markedly.", "The moments are held in their order, which a real crystal may have lost at 300 K. Another order, even of nearly the same energy, can halve or double a heavy mass.", "The remaining notes are on the crystal's structure and ground state.", "Without a U, the gap in r²SCAN+rVV10 of a compound with moments on an open d shell can be several times too narrow.", "With spin–orbit coupling a gap in r²SCAN+rVV10 is usually too narrow, so it needn't be nearer the real one than the gap without.", "The magnetic orders were compared without spin–orbit coupling, which is strong on Re, and can change which is lowest.", "r²SCAN+rVV10 can choose the wrong magnetic order, or give one to a crystal that really has none."], "caution": "Some of these results are doubtful; see the notes after them.", "values": {"electron_mass_mₑ": 3.6, "electron_masses_by_direction_mₑ": {"in the ab plane": 3.9, "along c": 3.2}, "electron_density_of_states_mass_mₑ": 4.9, "effective_density_of_conduction_states_at_300_K_per_cm3": 2.7e+20, "distance_to_the_next_conduction_band_of_its_spin_eV": 0.01, "hole_mass_mₑ": 3.4, "hole_masses_by_direction_mₑ": {"in the ab plane": 3.8, "along c": 2.9}, "hole_density_of_states_mass_mₑ": 4.0, "effective_density_of_valence_states_at_300_K_per_cm3": 2e+20, "distance_to_the_next_valence_band_of_its_spin_eV": 0.06}, "structure": {"cell": {"a": 6.622, "c": 18.353}, "sites": [["Ca", "3a", 0, 0, 0], ["Re", "3b", 0, 0, 0.5], ["Br", "18f", 0.0254, 0.3241, 0.4218]], "relaxed_in": "r²SCAN+rVV10", "starting_structure": "a calculated one from the Alexandria database"}, "ground_state": {"method": "r²SCAN+rVV10", "program": "dft", "energy_above_hull_meV_per_atom": 38, "magnetic_order": "antiferromagnetic"}, "notes_on_the_results": {"notes": ["The magnetic cell is twice as large as the crystal's primitive cell. That folds the bands, so the next band can be the same one, brought from another wavevector."], "on_the_method": {"known_error": "We have no test on magnets or on bands as narrow as its electrons' and holes', whose masses depend strongly on the functional, and whose real carriers often hop as small polarons."}}, "run_times": {"this_property": ["r²SCAN+rVV10 single point with band energies, 5 runs (16 atoms, 100 k-points, spin-polarised): from 39 s (bands at 320 k-points) to 74 s (bands at 62 k-points) on 16 vCPUs, summing to 4.9 min.", "BoltzTraP2, band interpolation and Boltzmann transport (16 atoms, 12 bands, 594 irreducible k-points): 7 s on 4 vCPUs (AMD EPYC).", "Together these used 79 vCPU-minutes."]}}